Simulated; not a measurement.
{"formula": "SrAu2Si2", "space_group": "I4/mmm", "property": "Bader charges", "method": {"name": "r²SCAN, with Bader's analysis of the density", "program": "our DFT code", "known_error": "In our tests on over 100 crystals, our DFT code's and VASP's mean charges of an element differed by 0.01 e in the median, and by about 0.3 e at most, in perchlorates, where our DFT code's match a calculation with all the electrons."}, "notes": ["A Bader charge is not an oxidation state: in a salt it's usually smaller, and in an alloy it also counts how the atoms share the space.", "Our own script averages the atoms' charges, and gives any maximum of the density on a bond between two like atoms of a non-metal or metalloid to those atoms.", "Electrons between the atoms, as in an electride, count as an atom's unless the density has a maximum there.", "The values leave out spin–orbit coupling."], "caution": "The crystal's structure or ground state is in some doubt; see the notes after the results.", "values": {"mean_charges_e": {"Sr": 1.41, "Au": -0.83, "Si": 0.12}, "mean_basin_volumes_Å3": {"Sr": 17.6, "Au": 23.4, "Si": 17.4}}, "structure": {"cell": {"a": 4.435, "c": 10.091}, "sites": [["Sr", "2a", 0, 0, 0], ["Au", "4d", 0, 0.5, 0.25], ["Si", "4e", 0, 0, 0.3823]], "relaxed_in": "r²SCAN", "starting_structure": "a calculated one from the Materials Project"}, "ground_state": {"method": "r²SCAN", "program": "our DFT code", "energy_above_hull_meV_per_atom": 7, "magnetic_order": "none"}, "notes_on_the_results": {"notes": ["The remaining notes are on the crystal's structure and ground state.", "Learned potentials relaxed some other structures of this formula and put them higher, and DFT didn't calculate them, so one may still be lower."]}, "run_times": {"this_property": ["Our DFT code, r²SCAN single point with Bader charges (5 atoms, 864 k-points): 8 s on 4 vCPUs (AMD EPYC)."]}}